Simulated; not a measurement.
{"material": "amorphous Al₃₅Hf₃₃Ti₃₂ oxide", "family": "amorphous high-κ oxides", "design": {"base": "Al", "second": "Ti", "second_percent": 32, "third": "Hf", "third_percent": 33, "fourth": null, "fourth_percent": 0, "nitrogen": 0}, "nominal_atomic_percent": {"Al": 12.39, "Hf": 11.68, "O": 64.6, "Ti": 11.33}, "method": "One cell of this glass, which learned potentials quenched from the melt and DFT then relaxed. One cell's values scatter about the glass's. Springs kept the hot anions from pairing. So fast a quench leaves more disorder than a real glass has, and the composition may really crystallise or unmix. VASP then calculated the cells in r²SCAN+rVV10 at one k-point, without spin. A cell counts as relaxed if no force is over 0.15 eV/Å. A learned potential proposes how the ions follow a strain or a field, and directions in which it slides are pinned. That can leave one cell's modulus a fifth too high. The moduli are Voigt's averages, an upper bound. Neighbours are counted within 1.32 times the cation's usual distance to its three nearest anions, and their means are over the cations. The mean bond length averages each kind of bond's median. The formation energy is from the elements' crystals and molecules, whose runs had their own cutoff and k-meshes, with no correction. The electrons' responses are plain r²SCAN's. The spectrum is of independent electrons on a finer mesh, with the empty bands raised by HSE06's shift. Tauc's line is fitted where α is 30,000 to 200,000 per cm, and no gap is given where it ends well below the cells' lowest transitions. The index is at 633 nm, from ε∞ in a finite field, with that spectrum's dispersion.", "check_against_measurements": {"summary": "Against measurements on dense films and bulk glasses of oxides and oxynitrides, this method's mean error, and its root-mean-square error in a change, were: density 1% low and 5% (45 cases); Young's modulus 18% low and 21% (29 cases); index 1% high and 3% (34 cases); dielectric constant κ 3% low and 37% (76 cases); Tauc gap 13% low and 23% (31 cases, and 1 with no value). Over amorphous materials of all sorts, they were 1% high and 2% for 50 bond lengths, and 1% high and 13% for 53 coordination numbers. No formation energy or thermal conductivity was compared.", "properties": {"density": {"bar": "met", "least_change_taken_as_resolved": "12%"}, "Young's modulus": {"bar": "missed, with an error in a change of 21% (23% among films), against a bar of 11% and 64% for predicting no change", "least_change_taken_as_resolved": "26%"}, "refractive index": {"bar": "missed, with an error in a change of 4.1% among films, against a bar of 3.5% and 19% for predicting no change", "least_change_taken_as_resolved": "7%"}, "dielectric constant κ": {"bar": "missed, with an error in a change of 37% (45% among films), against a bar of 15% and 90% for predicting no change", "least_change_taken_as_resolved": "57%"}, "Tauc gap": {"bar": "missed, with an error in a change of 23%, against a bar of 9% and 39% for predicting no change", "least_change_taken_as_resolved": "26%"}, "mean bond length": {"bar": "missed, with an error in a change of 2.7% among films, against a bar of 2% and 22% for predicting no change", "least_change_taken_as_resolved": "4%"}, "mean coordination number": {"bar": "missed, with an error in a change of 13% (15% among films), against a bar of 10% and 69% for predicting no change", "least_change_taken_as_resolved": "17%"}}}, "atoms_in_the_cell": {"Al": 12, "Hf": 11, "O": 62, "Ti": 11}, "density_g_per_cm3": 5.754, "youngs_modulus_gpa": 162.528, "mean_coordination": 5.618, "mean_bond_length_angstrom": 1.97, "formation_energy_ev_per_atom": -3.432, "bulk_modulus_gpa": 139.533, "shear_modulus_gpa": 62.23, "failures": [], "structure_from_the_learned_potential": {"cubic_cell_side_angstrom": 10.346, "positions_angstrom": {"Al": [[2.454, 7.603, 1.044], [1.929, 0.051, 7.489], [4.956, 8.748, 2.03], [7.081, 1.113, 5.721], [4.674, 6.076, 9.293], [1.603, 4.311, 0.895], [5.527, 2.944, 3.799], [6.952, 4.086, 1.477], [7.605, 6.491, 2.799], [2.086, 1.461, 0.091], [4.069, 0.226, 4.762], [10.008, 4.81, 8.368]], "Hf": [[4.527, 1.547, 7.675], [7.335, 6.589, 7.515], [8.827, 2.061, 3.456], [7.007, 3.549, 8.315], [3.499, 4.829, 5.724], [9.379, 2.758, 0.376], [7.013, 9.29, 9.491], [10.065, 9.935, 0.426], [9.967, 6.679, 0.184], [9.425, 8.801, 6.362], [2.283, 2.084, 3.026]], "O": [[0.917, 8.35, 0.199], [6.3, 9.666, 1.135], [3.226, 7.162, 9.68], [5.634, 3.057, 2.009], [0.408, 4.32, 6.807], [2.855, 0.643, 8.986], [4.099, 3.217, 6.715], [0.753, 2.936, 1.728], [4.245, 1.825, 4.01], [5.159, 2.678, 9.312], [2.694, 8.739, 7.84], [9.435, 3.399, 4.893], [3.695, 5.676, 7.741], [3.296, 0.465, 6.396], [8.584, 8.502, 0.241], [4.704, 9.192, 3.748], [8.709, 0.646, 6.377], [8.474, 3.532, 2.182], [0.92, 1.599, 7.029], [9.116, 2.98, 8.45], [6.08, 5.298, 8.503], [7.962, 8.747, 5.085], [8.434, 0.48, 9.299], [5.726, 10.316, 5.695], [2.108, 6.532, 6.077], [0.628, 8.72, 4.98], [4.951, 4.544, 4.279], [5.32, 10.193, 8.749], [7.873, 4.69, 6.822], [0.207, 5.867, 4.205], [7.611, 0.39, 3.704], [2.483, 0.204, 3.906], [1.49, 6.055, 1.091], [2.156, 3.439, 4.787], [0.78, 6.281, 8.601], [6.514, 1.929, 7.221], [7.03, 2.502, 4.582], [0.226, 9.758, 7.858], [3.094, 6.006, 3.908], [0.356, 1.441, 4.013], [0.046, 4.442, 10.153], [6.782, 8.064, 2.965], [0.375, 1.36, 9.798], [4.549, 4.99, 0.38], [3.401, 1.619, 1.324], [1.276, 0.342, 1.593], [3.637, 9.187, 0.756], [7.51, 3.541, 10.271], [8.809, 1.028, 1.509], [4.145, 7.132, 1.888], [1.823, 8.134, 2.765], [2.492, 3.245, 10.033], [8.69, 5.944, 9.012], [3.051, 4.025, 2.144], [5.607, 7.724, 9.269], [5.9, 7.263, 6.095], [6.299, 5.555, 2.13], [7.842, 5.794, 4.358], [9.244, 6.807, 6.5], [8.913, 6.276, 1.727], [7.898, 8.544, 7.841], [9.619, 9.224, 2.477]], "Ti": [[9.573, 1.141, 7.973], [4.247, 3.145, 0.495], [9.151, 5.255, 5.349], [6.2, 8.563, 4.924], [0.686, 2.887, 5.71], [1.002, 9.687, 3.294], [4.317, 5.409, 2.53], [3.934, 9.032, 9.31], [2.291, 6.889, 7.91], [1.538, 6.972, 4.33], [7.822, 9.626, 2.347]]}}, "structure_relaxed_by_dft": {"cubic_cell_side_angstrom": 10.317, "positions_angstrom": {"Al": [[2.457, 7.584, 1.049], [1.912, 0.051, 7.474], [4.983, 8.716, 2.033], [7.083, 1.094, 5.652], [4.659, 6.054, 9.273], [1.583, 4.29, 0.913], [5.521, 2.949, 3.785], [6.929, 4.086, 1.448], [7.569, 6.491, 2.786], [2.07, 1.426, 0.114], [4.051, 0.23, 4.742], [9.983, 4.79, 8.357]], "Hf": [[4.554, 1.522, 7.61], [7.292, 6.569, 7.505], [8.834, 2.097, 3.452], [6.979, 3.53, 8.267], [3.522, 4.836, 5.709], [9.336, 2.736, 0.374], [6.992, 9.256, 9.47], [10.028, 9.895, 0.407], [9.939, 6.664, 0.18], [9.384, 8.778, 6.338], [2.272, 2.099, 3.039]], "O": [[0.936, 8.331, 0.204], [6.321, 9.658, 1.142], [3.226, 7.154, 9.658], [5.615, 3.055, 1.994], [0.429, 4.328, 6.808], [2.836, 0.608, 8.976], [4.184, 3.22, 6.653], [0.726, 2.924, 1.758], [4.242, 1.828, 4.002], [5.127, 2.649, 9.255], [2.687, 8.714, 7.807], [9.43, 3.406, 4.896], [3.673, 5.649, 7.729], [3.262, 0.474, 6.368], [8.591, 8.446, 0.182], [4.679, 9.163, 3.746], [8.697, 0.621, 6.337], [8.443, 3.534, 2.16], [0.917, 1.6, 7.038], [9.094, 2.979, 8.401], [6.047, 5.272, 8.474], [7.922, 8.681, 5.029], [8.401, 0.489, 9.286], [5.694, 10.294, 5.691], [2.102, 6.523, 6.059], [0.618, 8.697, 4.963], [4.945, 4.55, 4.244], [5.304, 10.15, 8.706], [7.843, 4.674, 6.786], [0.197, 5.837, 4.183], [7.618, 0.42, 3.767], [2.484, 0.201, 3.875], [1.495, 6.036, 1.092], [2.172, 3.443, 4.792], [0.769, 6.268, 8.593], [6.538, 1.893, 7.182], [7.025, 2.534, 4.568], [0.214, 9.723, 7.845], [3.075, 5.987, 3.888], [0.375, 1.437, 4.014], [0.04, 4.421, 10.137], [6.709, 8.05, 2.937], [0.363, 1.358, 9.77], [4.518, 4.962, 0.379], [3.392, 1.606, 1.334], [1.26, 0.333, 1.578], [3.654, 9.176, 0.767], [7.473, 3.508, 10.224], [8.792, 1.015, 1.53], [4.142, 7.117, 1.874], [1.821, 8.11, 2.757], [2.464, 3.214, 10.03], [8.653, 5.912, 8.982], [3.032, 4.002, 2.145], [5.623, 7.68, 9.253], [5.83, 7.217, 6.089], [6.275, 5.548, 2.106], [7.782, 5.82, 4.356], [9.21, 6.791, 6.48], [8.88, 6.26, 1.728], [7.855, 8.529, 7.794], [9.584, 9.17, 2.462]], "Ti": [[9.529, 1.144, 7.945], [4.229, 3.11, 0.483], [9.098, 5.258, 5.33], [6.15, 8.52, 4.927], [0.705, 2.899, 5.722], [1.004, 9.66, 3.291], [4.301, 5.388, 2.51], [3.909, 9.036, 9.287], [2.281, 6.869, 7.889], [1.528, 6.942, 4.315], [7.818, 9.628, 2.401]]}}, "run_times": ["melt and quench on the learned potential PET-MAD-S 1.6 (with VASP's single points, to correct its pressure), 6 runs (96 to 99 atoms): 4,574 to 11,087 s each on 4 vCPUs (AMD EPYC, Intel Xeon).", "r²SCAN+rVV10 relaxation in VASP, 6 runs (96 to 99 atoms): 399 to 2,365 s each on 16 vCPUs (AMD EPYC, Intel Xeon).", "r²SCAN response to a field in VASP, 4 runs (96 to 99 atoms): 947 to 1,832 s each on 16 vCPUs (AMD EPYC).", "r²SCAN+rVV10 force constants in VASP, 4 runs (96 to 99 atoms): 583 to 1,343 s each on 16 vCPUs (AMD EPYC, Intel Xeon).", "r²SCAN+rVV10 elastic constants in VASP, 6 runs (96 to 99 atoms): 980 to 4,953 s each on 16 vCPUs (AMD EPYC, Intel Xeon).", "HSE06 levels in VASP, 4 runs (96 to 99 atoms): 232 to 322 s each on 16 vCPUs (AMD EPYC, Intel Xeon).", "r²SCAN optical spectrum in VASP, 4 runs (96 to 99 atoms): 665 to 987 s each on 16 vCPUs (AMD EPYC, Intel Xeon)."]}